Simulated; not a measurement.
{"formula": "Li3PmBi2", "space_group": "P-3m1", "property": "optical response and colour of a metal", "method": {"name": "r²SCAN", "program": "our DFT code", "known_error": "In our tests on 21 metals, its reflectance near 633 nm missed the measured one by 4 percentage points in the median, but by 19 to 28 in copper, TiN and AuAl₂, and in an earlier test by 38 in VN."}, "notes": ["The spectrum is that of independent particles, without local fields or spin–orbit coupling. The free electrons' damping isn't calculated, but taken as 0.1 eV. The transitions between bands are smeared by 0.1 eV, and their lifetimes, which would smooth peaks and dips, are left out.", "A reflectance is a flat surface's at normal incidence, and the colour is that of its mirror reflection in daylight. They and ε are means over polarisations. The film is free-standing and has that mean ε, and the sunlight is AM1.5G. The sphere is far smaller than the wavelength, and a value for a range is a mean over photon energy. The dip is the lowest clear local minimum from 390 to 750 nm, and its place is only rough.", "The 4f electrons of Pm are held in the core, so every transition from or to them is missing.", "The remaining notes are on the crystal's structure and ground state.", "Pm is calculated as trivalent, with its 4f electrons held in the core, so their moment and levels are left out. Its PAW file is pslibrary's, regenerated with an added f projector that was set by agreement with VASP.", "The ground state's values with spin–orbit coupling are our DFT code's without it, plus the changes that VASP finds in r²SCAN, since our DFT code can't add it with our PAW files that hold 4f electrons in the core."], "caution": "Some of these results are doubtful; see the notes after them.", "structure": {"cell": {"a": 4.675, "c": 7.441}, "sites": [["Li", "1a", 0, 0, 0], ["Li", "2d", "1/3", "2/3", 0.1465], ["Pm", "1b", 0, 0, 0.5], ["Bi", "2d", "1/3", "2/3", 0.7522]], "relaxed_in": "r²SCAN", "starting_structure": "a guess, made by putting other elements into another crystal's structure, and relaxing or resizing it with learned potentials"}, "values": {"unscreened_plasma_energy_of_free_electrons_eV": null, "polarisation_of_plasmon_and_onset": "none, as they are those of the mean ε", "lowest_plasmon_eV": null, "interband_onset_eV": 0.92, "reflectance_percent": {"450 nm": 44, "550 nm": 39, "633 nm": 44, "650 nm": 45}, "permittivity_at_633_nm": {"ε1": 8.4, "ε2": 15}, "dip_in_reflectance": {"wavelength_nm": 530, "reflectance_percent": 39}, "interband_ε2": {"0.5 eV": 0.32, "0.75 eV": 0.08, "1 eV": 3.8, "1.25 eV": 8.7, "1.5 eV": 18, "2 eV": 15, "3 eV": 14, "5 eV": 9.9}, "colour_CIELAB": {"L*": 70, "a*": 5, "b*": -3, "C*": 6}, "sunlight_absorbed_by_an_opaque_piece_percent": 56, "daylight_through_a_10_nm_film_percent": 33, "width_of_hyperbolic_range_eV": 0.0, "absorption_of_a_small_sphere_in_water_um2_per_um3": {"400 to 700 nm": 11, "700 to 1350 nm": 2.5}, "mean_interband_ε2_from_800_to_2500_nm": 5.9}, "ground_state": {"method": "r²SCAN", "program": "our DFT code", "energy_above_hull_meV_per_atom": 0, "magnetic_order_without_4f_moments": "none"}, "notes_on_the_results": {"notes": ["In this method it is a semimetal, whose few free carriers depend on how the Fermi level is smeared. Their plasma energy comes out about 0.7 eV (0.5 across c and 0.8 along c), which is too rough to count as a value, and the plasmon gets none either.", "Up to 8 eV, the mean ε₂ of the transitions between bands has local peaks of 19 at 1.6 eV and 15 at 2.7 eV. It first reaches 1 at 0.92 eV.", "At 633 nm, depending on the polarisation, it reflects 47% across c and 39% along c, a contrast of 9 points by the unrounded values.", "The absorption of a small sphere of it in water has no strong, clear peak between 0.5 and 5 eV, but rises to 55 μm² per μm³ by 5 eV. The sphere's plasmon needs ε₁ near −3.5 and a small ε₂.", "From 3.87 eV to 4.48 eV, ε₁ is negative for one polarisation and positive for another. But to count as hyperbolic it has to be larger in size than ε₂ in both, and no such range is 0.05 eV wide. Within that stretch it comes nearest at 4.33 eV, where ε is 2.3 + 12i across c and −2.8 + 14i along c.", "The remaining notes are on the crystal's structure and ground state.", "The ground state's bands, in r²SCAN, touch or overlap only slightly, and that functional can close a real gap."]}, "run_times": {"this_property": ["Our DFT code, r²SCAN single point with independent-particle optics (6 atoms, 450 k-points, 70 bands, k·p interpolation between the k-points): 35 s on 4 vCPUs (Intel Xeon)."]}}